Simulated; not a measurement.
{"formula": "Cu2BeGeS4", "space_group": "I-42m", "property": "lattice thermal conductivity", "of": {"temperature_K": 300}, "method": {"name": "the phonons' Boltzmann equation with three-phonon, four-phonon and isotope scattering, and wave-like tunnelling between branches, on forces from r²SCAN", "program": "The DFT code, phono3py 4.13 and FourPhonon 1.3, with our own scripts for the force constants", "known_error": "In our test of r²SCAN near 300 K on 44 crystals that are bonded in three dimensions, it lay typically 13% above single crystals' measured values and 50% above polycrystals', and one in ten was off by a factor of 2."}, "notes": ["The crystal is taken as perfectly ordered, and any mixing of its elements on one kind of site, as in a solid solution, would usually lower the conductivity, and greatly if their masses differ widely.", "The conductivity is a mean over directions, for the perfect lattice as it is at 0 K, whether or not that survives to this temperature.", "The force constants were fitted to the forces in 140 randomly displaced supercells, with Born charges found by perturbation theory with r²SCAN.", "The strongest bonds set the cubic forces' share, which says little of a loosely held atom.", "The carriers' medians are weighted by the heat that each mode carries, and that of the free path needn't be the product of the other two. These medians follow whichever modes still carry the heat, so more scattering can raise them.", "Branches are counted from the lowest at each wavevector.", "The phonons' mesh has 1,210 wavevectors, and a listed mode's share of the heat is that of all its equivalent wavevectors together. The modes nearest Γ also stand for the longer waves that the mesh misses, so their shares, and those of the lowest frequencies, depend on the mesh.", "Tunnelling between branches is in the conductivity, and is left out of the shares of the heat and of the medians.", "The grains' walls are taken to scatter every phonon. The values by axis within one grain have the bulk crystal's tunnelling.", "Wavevectors q are in the reciprocal axes of the conventional cell.", "The remaining notes are on the crystal's structure and ground state.", "r²SCAN puts Cu's and Ag's filled d levels too high, so such a compound's gap is typically 0.6 to 1.1 eV too narrow, and can close."], "structure": {"cell": {"a": 5.072, "c": 10.663}, "sites": [["Cu", "4d", 0, 0.5, 0.25], ["Be", "2a", 0, 0, 0], ["Ge", "2b", 0, 0, 0.5], ["S", "8i", 0.2398, 0.2398, 0.1198]], "relaxed_in": "r²SCAN", "starting_structure": "a calculated one, made by putting other elements into a structure from the Materials Project or the Crystallography Open Database and relaxing it with the learned potential PET-OMat"}, "values": {"conductivity_W_per_m_K": 9.2, "conductivity_by_axis_W_per_m_K": {"a": 9.5, "b": 9.5, "c": 8.6}, "isotopically_pure_conductivity_W_per_m_K": 9.3, "conductivity_in_100_nm_grains_W_per_m_K": 4.1, "conductivity_by_axis_within_one_100_nm_grain_W_per_m_K": {"a": 4.6, "b": 4.6, "c": 3.2}, "frequency_below_which_heat_is_carried_in_100_nm_grains_cm-1": {"50%": 69, "90%": 136}, "percent_of_heat_by_the_lowest_three_branches_in_100_nm_grains": 73, "lattice_thermal_diffusivity_mm2_per_s": 4.4, "isochoric_heat_capacity_MJ_per_m3_K": 2.09, "heat_carriers": {"median_free_path_nm": 130, "median_speed_km_per_s": 2.9, "median_lifetime_ps": 43, "percent_of_heat_capacity_that_carries_half_the_heat": 0.39}, "frequency_below_which_heat_is_carried_cm-1": {"50%": 44, "90%": 120}, "percent_of_heat_by_frequency_cm-1": {"0 to 40": 43, "40 to 60": 23, "60 to 80": 17, "80 to 100": 6, "100 to 120": 1, "120 to 140": 6, "over 140": 4}, "percent_of_heat_by_branch": {"1": 37, "2": 26, "3": 24, "4": 1, "5": 1, "6": 0, "7 to 24": 11}, "modes_that_carry_the_most_heat": [{"branch": 3, "at": "q = (1/11, 0, 0)", "equivalent_wavevectors": 4, "frequency_cm-1": 33, "speed_km_per_s": 5.3, "lifetime_ps": 120, "percent_of_heat": 6.7}, {"branch": 1, "at": "q = (1/11, 0, 0)", "equivalent_wavevectors": 4, "frequency_cm-1": 21, "speed_km_per_s": 3.5, "lifetime_ps": 210, "percent_of_heat": 5.4}, {"branch": 1, "at": "q = (1/11, 0, 1/5)", "equivalent_wavevectors": 8, "frequency_cm-1": 23, "speed_km_per_s": 2.6, "lifetime_ps": 200, "percent_of_heat": 4.8}, {"branch": 3, "at": "q = (0, 0, 1/5)", "equivalent_wavevectors": 2, "frequency_cm-1": 36, "speed_km_per_s": 5.6, "lifetime_ps": 110, "percent_of_heat": 3.8}, {"branch": 1, "at": "q = (1/11, 1/11, 0)", "equivalent_wavevectors": 4, "frequency_cm-1": 21, "speed_km_per_s": 2.4, "lifetime_ps": 300, "percent_of_heat": 3.0}, {"branch": 3, "at": "q = (1/11, 0, 1/5)", "equivalent_wavevectors": 8, "frequency_cm-1": 52, "speed_km_per_s": 5.6, "lifetime_ps": 27, "percent_of_heat": 3.0}, {"branch": 2, "at": "q = (1/11, 0, 0)", "equivalent_wavevectors": 4, "frequency_cm-1": 22, "speed_km_per_s": 3.5, "lifetime_ps": 110, "percent_of_heat": 2.7}, {"branch": 1, "at": "q = (1/11, 1/11, 1/5)", "equivalent_wavevectors": 8, "frequency_cm-1": 30, "speed_km_per_s": 2.8, "lifetime_ps": 110, "percent_of_heat": 2.7}], "heat_capacity_weighted_anharmonic_linewidth_percent_of_frequency": 2.1, "cubic_forces_at_classical_thermal_displacements_percent_of_harmonic": 19, "four_phonon_percent_of_heat_carrying_phonons_scattering": 12, "tunnelling_percent_of_conductivity": 2}, "ground_state": {"method": "r²SCAN", "program": "dft", "energy_above_hull_meV_per_atom": 26, "magnetic_order": "none"}, "notes_on_the_results": {"notes": ["The conductivity would be 13% higher without four-phonon scattering, and unchanged in the relaxation-time approximation.", "Our own correction for the longest sound waves, which phono3py's mesh samples poorly, gives 17% of the conductivity.", "Tunnelling isn't calculated again for the mean values without four-phonon scattering, with one isotope of each element and in grains, but is held at 0.15 W/(m K).", "By the fitted force constants, the lowest optical mode at Γ is 105 cm⁻¹, moving the atoms mostly along c, with 89% of its kinetic energy on Cu and 11% on S; and the lowest mode of the waves that double the cell, at q = (1/2, 1/2, 0), is 68 cm⁻¹, moving the atoms mostly perpendicular to c, with 80% of its kinetic energy on Cu and 20% on S.", "A separate calculation of its harmonic spectrum, by frozen waves, found no imaginary mode at its own wavevectors."]}, "run_times": {"this_property": ["Drawing of randomly displaced supercells: 1 s on 4 vCPUs (AMD EPYC).", "r²SCAN single point, 64 runs: from 8 s (24 atoms, 32 k-points) to 18 s (40 atoms, 24 k-points) on 16 vCPUs (AMD EPYC), summing to 12 min.", "r²SCAN single point, 80 runs: from 12 s (24 atoms, 18 k-points) to 28 s (32 atoms, 16 k-points) on 4 vCPUs (AMD EPYC), summing to 26 min.", "r²SCAN DFPT permittivity and Born charges with their ground state (8 atoms, 288 k-points, further k-points of its own for the field's response): 19 s on 16 vCPUs (AMD EPYC).", "phono3py and FourPhonon, phonon Boltzmann transport with three-phonon scattering and randomly sampled four-phonon processes, after a fit of force constants to given forces (8 atoms, 1,210 three-phonon q-points): 3.5 min on 16 vCPUs (AMD EPYC).", "Together these used 6.0 vCPU-hours."]}}